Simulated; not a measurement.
{"formula": "Ba2BiTaO6", "space_group": "Fm-3m", "property": "lattice thermal conductivity", "of": {"temperature_K": 300}, "method": {"name": "harmonic phonons by finite displacements in r²SCAN", "program": "Our DFT code for the forces and phonopy 4.13 for the interpolation, with our own scripts for the force constants and sums", "known_error": "In our tests of r²SCAN, 11 of 136 crystals with a measured structure had an imaginary mode, and in 7 crystals whose lowest mode was at 20i to 73i cm⁻¹, VASP's lay within 9 cm⁻¹ of it."}, "notes": ["The vibrations are calculated without spin–orbit coupling, which can shift them with such heavy atoms.", "The remaining notes are on the crystal's structure and ground state.", "A real form can lie above another if it is made at high pressure or temperature. DFT can also misrank two forms, as r²SCAN puts rutile above anatase, and hcp Co above bcc.", "With spin–orbit coupling a gap in r²SCAN is usually too narrow, so it needn't be nearer the real one than the gap without."], "caution": "Some of these results are doubtful; see the notes after them.", "structure": {"cell": {"a": 8.605}, "sites": [["Ba", "8c", 0.25, 0.25, 0.25], ["Bi", "4a", 0, 0, 0], ["Ta", "4b", 0.5, 0.5, 0.5], ["O", "24e", 0.2692, 0, 0]], "relaxed_in": "r²SCAN", "starting_structure": "a calculated one from the Materials Project"}, "values": {"conductivity_W_per_m_K": null}, "ground_state": {"method": "r²SCAN", "program": "our DFT code", "energy_above_hull_meV_per_atom": 25, "magnetic_order": "none"}, "notes_on_the_results": {"notes": ["No conductivity was calculated, since the Boltzmann equation needs every phonon to be real.", "There are imaginary modes at 6 of the 6 wavevectors that were calculated. The lowest calculated mode is 127i cm⁻¹ at Γ. It has 100% of its kinetic energy on O. O moves furthest. So the crystal would distort at 0 K, unless zero-point motion prevents it. Heat can make such a structure stable, which harmonic phonons can't show.", "The remaining notes are on the crystal's structure and ground state.", "Another structure of this formula, one from the Materials Project in space group C2/m, lies 15 meV per atom below the crystal.", "Without spin–orbit coupling, a wide gap in r²SCAN of an oxide of Bi is typically within about 10% of the measured edge of absorption."]}, "run_times": {"this_property": ["Our DFT code, r²SCAN single point, 5 runs (10 atoms, 128 k-points): 9 to 23 s each on 4 vCPUs (AMD EPYC), summing to 96 s.", "Our DFT code, r²SCAN single point, 20 runs: from 12 s (20 atoms, 64 k-points) to 41 s (40 atoms, 32 k-points) on 16 vCPUs (AMD EPYC), summing to 8.7 min.", "Our DFT code, r²SCAN DFPT permittivity and Born charges with their ground state (10 atoms, 5×5×5 k-mesh, further k-points of its own for the field's response): 29 s on 4 vCPUs (AMD EPYC).", "phonopy, phonon spectrum and thermal properties from given force constants (10 atoms): 4 s on 4 vCPUs (Intel Xeon).", "phonopy, phonon density of states from given force constants (10 atoms): 4 s on 4 vCPUs (Intel Xeon).", "Together these used 2.5 vCPU-hours."]}}